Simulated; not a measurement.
{"formula": "Eu3Al2P4", "space_group": "C2/c", "property": "Mössbauer parameters", "of": {"nucleus": "151Eu"}, "method": {"name": "r²SCAN", "program": "dft", "known_error": "In our tests its isomer shifts missed 26 measured ones by 1.3 mm/s on average, of a range of 14."}, "notes": ["The parameters are for atoms at rest. Velocities are for the γ ray of 21.54 keV. The coupling is eQVzz, for the ground level's tabulated quadrupole moment Q of +903 mb (Stone, IAEA, INDC(NDS)-0833, 2021). A site's number counts its element's sites in the structure's order.", "The isomer shift is against EuF₃, from the density at the nucleus by a straight line that is fitted to the measured shifts of 26 sites. It spreads the shifts of Eu(II) about half as widely again as they are measured. For Eu(III) it has held only in oxides and a fluoride. Beside Cl and Br, r²SCAN left that ion partly divalent, and its shift 4 mm/s too low. We haven't compared this nucleus's calculated couplings with measured ones.", "Spin–orbit coupling is left out, which can move the gradients at and beside Eu. In our tests it moved some heavy elements' by next to nothing, and Bi's in Bi₂Se₃ by over half.", "The gradients are those of the magnetic state, whose order, uneven filling of the orbitals or slight distortion can give a site a gradient or an asymmetry that the structure's symmetry forbids.", "In a metal, Eu that is really trivalent or of intermediate valence can come out too nearly divalent, with a shift that is several mm/s too low.", "Where the asymmetry is near 1, the signs and Vzz's axis say little.", "The remaining notes are on the crystal's structure and ground state.", "r²SCAN can make the volume of a compound of divalent Eu 5% too small.", "r²SCAN can choose the wrong magnetic order in a metal."], "caution": "The crystal's structure or ground state is in some doubt; see the notes after the results.", "values": {"sites": {"Eu1": {"isomer_shift_mm_per_s": -9.0, "quadrupole_coupling_mm_per_s": -6.78, "Vzz_1e21_V_per_m2": -5.4, "asymmetry": 0.9, "Vzz_axis": "at 38° to its shortest bond (to P)"}, "Eu2": {"isomer_shift_mm_per_s": -10.8, "quadrupole_coupling_mm_per_s": 11.05, "Vzz_1e21_V_per_m2": 8.79, "asymmetry": 0.31, "Vzz_axis": "at 89° to its shortest bond (to P)"}}, "mean_isomer_shift_mm_per_s": -10.2}, "structure": {"cell": {"a": 12.925, "b": 10.024, "c": 6.542, "beta": 90.12}, "sites": [["Eu", "4e", 0, 0.098, 0.25], ["Eu", "8f", 0.1204, 0.3708, 0.5351], ["Al", "8f", 0.2047, 0.1242, 0.9149], ["P", "8f", 0.1156, 0.3249, 0.025], ["P", "8f", 0.1584, 0.0827, 0.5698]], "relaxed_in": "r²SCAN", "starting_structure": "a calculated one from the Materials Project"}, "ground_state": {"method": "r²SCAN", "program": "dft", "energy_above_hull_meV_per_atom": 0, "magnetic_order": "ferromagnetic"}, "notes_on_the_results": {"notes": ["No hyperfine field is given, since in our tests at Eu and Gd its contact part was 3 to 8 times the whole measured field.", "The remaining notes are on the crystal's structure and ground state.", "r²SCAN puts europium's filled 4f states too high, which often closes a gap, and then makes its magnetic order unreliable. In that functional the crystal's electrons nearly fill whole bands, so the real one may well be a semiconductor."]}, "run_times": {"this_property": ["r²SCAN single point with electric field gradients, 2 runs (18 atoms, spin-polarised): 69 s (200 k-points) and 3.2 min (480 k-points) on 16 vCPUs (AMD EPYC)."]}}